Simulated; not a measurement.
{"formula": "Na2BiNpO6", "space_group": "P2_1/c", "property": "electric field gradients and quadrupole couplings", "method": {"name": "r²SCAN", "program": "dft", "known_error": "In our tests on 74 crystals, 83 quadrupole couplings of various elements lay typically 10% from the measured ones, and within 25% four times in five, though small ones can be far off."}, "notes": ["The gradients are for atoms at rest. Vzz is the tensor's principal value of largest size. A coupling is the size of eQVzz/h, for the isotope's tabulated quadrupole moment Q (Stone, IAEA, INDC(NDS)-0833, 2021, and for Bi arXiv:2503.19488). A site's number counts its element's sites in the structure's order. The gradients are calculated with harder PAW data than usual, which can change the gradients at elements other than Bi by about a tenth.", "Spin–orbit coupling is left out, which can move the gradients at and beside Bi and Np. In our tests it moved some heavy elements' by next to nothing, and Bi's in Bi₂Se₃ by over half.", "The remaining notes are on the crystal's structure and ground state.", "Where empty 5f levels set the gap, that in r²SCAN can be far narrower than a hybrid functional's, and we haven't tested it against measurement.", "With spin–orbit coupling a gap in r²SCAN is usually too narrow, so it needn't be nearer the real one than the gap without."], "caution": "Some of these results are doubtful; see the notes after them.", "structure": {"cell": {"a": 5.747, "b": 5.928, "c": 10.061, "beta": 124.75}, "sites": [["Na", "4e", 0.2384, 0.0449, 0.7472], ["Bi", "2a", 0, 0, 0], ["Np", "2d", 0.5, 0, 0.5], ["O", "4e", 0.1583, 0.1775, 0.4471], ["O", "4e", 0.2666, 0.7154, 0.4372], ["O", "4e", 0.379, 0.0481, 0.2693]], "relaxed_in": "r²SCAN", "starting_structure": "a calculated one from the Alexandria database"}, "values": {"sites": {"Na": {"Vzz_1e21_V_per_m2": -0.77, "asymmetry": 0.2, "isotope": "23Na", "quadrupole_coupling_size_MHz": 1.95, "highest_NQR_line_MHz": 0.98}, "Bi": {"Vzz_1e21_V_per_m2": -5.13, "asymmetry": 0.88, "Vzz_axis": "at 46° to its shortest bond (to O)", "isotope": "209Bi", "quadrupole_coupling_size_MHz": 52.3, "highest_NQR_line_MHz": 8.15}, "Np": {"Vzz_1e21_V_per_m2": null}, "O1": {"Vzz_1e21_V_per_m2": 5.28, "asymmetry": 0.07, "isotope": "17O", "quadrupole_coupling_size_MHz": 3.27, "highest_NQR_line_MHz": 0.979}, "O2": {"Vzz_1e21_V_per_m2": 5.0, "asymmetry": 0.14, "isotope": "17O", "quadrupole_coupling_size_MHz": 3.09, "highest_NQR_line_MHz": 0.924}, "O3": {"Vzz_1e21_V_per_m2": 5.12, "asymmetry": 0.15, "isotope": "17O", "quadrupole_coupling_size_MHz": 3.17, "highest_NQR_line_MHz": 0.946}}}, "ground_state": {"method": "r²SCAN", "program": "dft", "energy_above_hull_meV_per_atom": 59, "magnetic_order": "none"}, "notes_on_the_results": {"notes": ["In 10²¹ V/m², Vzz comes out as +9.51 (asymmetry 0.81) at Np. That isn't given as a value, since the f shell may be partly filled, and this calculation can't be relied on for which of its orbitals are filled.", "By Löwdin's projections, Bi's p orbital along the axis of Vzz holds 0.53 electrons, and the two across it 0.51 each on average. These counts move charge from anions to cations, so they compare only between sites with like neighbours, and to about 0.03 electron. In our tests an imbalance of under 0.2 electron followed the gradient poorly.", "Where the asymmetry is near 1, Vzz's sign and axis say little."]}, "run_times": {"this_property": ["r²SCAN single point with electric field gradients (20 atoms, 150 k-points, 800 eV cutoff): 40 s on 16 vCPUs (Intel Xeon).", "r²SCAN single point (20 atoms, 150 k-points): 9 s on 16 vCPUs (AMD EPYC).", "Together these used 13 vCPU-minutes."]}}